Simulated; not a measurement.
{"formula": "AgCuHgSnS4", "space_group": "I-4", "property": "surface energy and work function", "of": {"face": "(1 0 3)", "terminations": ["S, with Sn at 0.55 Å beneath it as cut", "Ag, with S at 0.30 Å beneath it as cut"]}, "method": {"name": "r²SCAN on a slab", "program": "dft", "known_error": "In our r²SCAN tests, work functions were 0.2 eV too low on average and up to 0.7 (37 faces of 16 crystals), and five elements' mean surface energies within 21% of measurement; compounds' are untested."}, "notes": ["The surface stress is rough: in our test on one face of a metal, it went from 0.8 to 1.9 N/m with the mesh and the thickness.", "The cut breaks 3.4 Ag–S (2.55 Å), 3.4 Cu–S (2.29 Å), 1.7 Hg–S (2.59 Å) and 1.7 Sn–S (2.44 Å) bonds per nm², for the two new faces together.", "The slab's two sides differ, so its energy and stress are their means, and any pair of numbers is in the order of the terminations.", "The slab is bare and stoichiometric. A learned potential (PET-OMat) chose its cut and starting positions, from which r²SCAN relaxed it, with its middle held. A reconstruction may have been missed, and no other thickness was tried.", "The values leave out spin–orbit coupling.", "The remaining notes are on the crystal's structure and ground state.", "r²SCAN puts Cu's and Ag's filled d levels too high, so such a compound's gap is typically 0.6 to 1.1 eV too narrow, and can close."], "caution": "Some of these results are doubtful; see the notes after them.", "structure": {"cell": {"a": 5.737, "c": 11.142}, "sites": [["Ag", "2a", 0, 0, 0], ["Cu", "2b", 0, 0, 0.5], ["Hg", "2c", 0, 0.5, 0.25], ["Sn", "2d", 0, 0.5, 0.75], ["S", "8g", 0.2199, 0.2426, 0.6176]], "relaxed_in": "r²SCAN", "starting_structure": "a calculated one from the Open Quantum Materials Database", "slab": {"atoms": 32, "thickness_A": 12.5, "surface_cell": {"a": 5.74, "b": 10.65, "gamma": 105.6}}}, "values": {"mean_surface_energy_J_per_m2": 0.43, "work_function_eV": null, "mean_tensile_surface_stress_averaged_over_directions_N_per_m": 0.2, "outer_atoms_move_out_from_slab_middle_A": [{"S": -0.09}, {"Ag": -0.76}]}, "ground_state": {"method": "r²SCAN", "program": "dft", "energy_above_hull_meV_per_atom": 2, "magnetic_order": "none"}, "notes_on_the_results": {"notes": ["The crystal has next to no gap, but the slab has one of 0.69 eV, and its Fermi level is taken at the middle of that. So its levels are unreliable, and aren't given as values.", "Another cut of this face gives 0.46 J/m², as the mean of its two sides."]}, "run_times": {"this_property": ["The learned potential PET-OMat, first guess at the structure, which DFT may not use (8 atoms): 11 s on 4 vCPUs (AMD EPYC).", "The learned potential PET-OMat, screening and relaxations of candidate slabs, 3 runs (at most 112 atoms): from 70 s (1 face) to 5.3 min (14 faces) on 16 vCPUs (AMD EPYC), summing to 7.7 min.", "r²SCAN relaxation in a fixed cell, 5 runs (cell with vacuum): from 77 s (48 atoms, 25 k-points, 7 steps) to 3.8 min (64 atoms, 16 k-points, 7 steps) on 16 vCPUs (AMD EPYC), summing to 12 min.", "r²SCAN single point, 10 runs: from 38 s (8 atoms, 1,260 k-points) to 7.0 min (48 atoms, 48 k-points, cell with vacuum) on 16 vCPUs, summing to 21 min.", "r²SCAN single point with band energies, 3 runs (cell with vacuum): from 2.5 min (32 atoms, 60 k-points, bands at 22 k-points) to 4.5 min (48 atoms, 49 k-points, bands at 20 k-points) on 16 vCPUs, summing to 10 min.", "Together these used 14 vCPU-hours.", "These runs were for 5 cuts of its faces together."]}}